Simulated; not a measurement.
{"formula": "Pd2Al3", "space_group": "P-3m1", "property": "surface energy and work function", "of": {"face": "(0 1 -1 1)", "termination": "Al, with Pd at 0.41 Å beneath it as cut"}, "method": {"name": "r²SCAN on a slab", "program": "dft", "known_error": "In our r²SCAN tests, work functions were 0.2 eV too low on average and up to 0.7 (37 faces of 16 crystals), and five elements' mean surface energies within 21% of measurement; compounds' are untested."}, "notes": ["The surface stress is rough: in our test on one face of a metal, it went from 0.8 to 1.9 N/m with the mesh and the thickness.", "The cut breaks 22.5 Pd–Al (2.57 to 2.64 Å), 18.7 Al–Al (2.86 to 3.04 Å) and 7.5 Pd–Pd (2.92 Å) bonds per nm², for the two new faces together.", "The slab is bare and stoichiometric. A learned potential (PET-OMat) chose its cut and starting positions, from which r²SCAN relaxed it. A reconstruction may have been missed, and no other thickness was tried."], "structure": {"cell": {"a": 4.223, "c": 5.149}, "sites": [["Pd", "2d", "1/3", "2/3", 0.1568], ["Al", "1a", 0, 0, 0], ["Al", "2d", "1/3", "2/3", 0.6459]], "relaxed_in": "r²SCAN", "starting_structure": "a calculated one from the Materials Project", "slab": {"atoms": 25, "thickness_A": 14.9, "surface_cell": {"a": 4.22, "b": 6.66, "gamma": 108.5}}}, "values": {"surface_energy_J_per_m2": 1.37, "work_function_eV": 4.42, "tensile_surface_stress_averaged_over_directions_N_per_m": 0.4, "outer_atoms_move_out_from_slab_middle_A": {"Al": -0.39}}, "ground_state": {"method": "r²SCAN", "program": "dft", "energy_above_hull_meV_per_atom": 0, "magnetic_order": "none"}, "run_times": {"this_property": ["The learned potential PET-OMat, first guess at the structure, which DFT may not use (5 atoms): 7 s on 4 vCPUs (Intel Xeon).", "The learned potential PET-OMat, screening and relaxations of candidate slabs, 3 runs (at most 112 atoms): from 26 s (1 face) to 3.2 min (12 faces) on 16 vCPUs (AMD EPYC), summing to 4.2 min.", "r²SCAN relaxation in a fixed cell, 4 runs (cell with vacuum): from 13 s (15 atoms, 81 k-points, 5 steps) to 3.9 min (40 atoms, 36 k-points, 5 steps) on 16 vCPUs, summing to 6.8 min.", "r²SCAN single point, 4 runs: from 21 s (25 atoms, 169 k-points, cell with vacuum) to 39 s (20 atoms, 143 k-points, cell with vacuum) on 16 vCPUs, summing to 2.2 min.", "r²SCAN single point, 4 runs: from 14 s (15 atoms, 169 k-points, cell with vacuum) to 2.2 min (5 atoms, 3,718 k-points) on 4 vCPUs, summing to 3.5 min.", "Together these used 3.8 vCPU-hours.", "These runs were for 4 cuts of its faces together."]}}